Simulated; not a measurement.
{"formula": "CoPdSb4", "space_group": "P2/m", "property": "Bader charges", "method": {"name": "r²SCAN, with Bader's analysis of the density", "program": "our DFT code", "known_error": "In our tests on over 100 crystals, our DFT code's and VASP's mean charges of an element differed by 0.01 e in the median, and by about 0.3 e at most, in perchlorates, where our DFT code's match a calculation with all the electrons."}, "notes": ["Sites are numbered by element in the order of the structure's list, and are given only where an element's atoms differ by 0.05 e or more.", "A Bader charge is not an oxidation state: in a salt it's usually smaller, and in an alloy it also counts how the atoms share the space.", "Our own script averages the atoms' charges, and gives any maximum of the density on a bond between two like atoms of a non-metal or metalloid to those atoms.", "Electrons between the atoms, as in an electride, count as an atom's unless the density has a maximum there.", "The values leave out spin–orbit coupling.", "The remaining notes are on the crystal's structure and ground state.", "r²SCAN puts the magnetic metals Cr, Fe and Co too low in energy beside many of their compounds, so one that has been made can seem unstable, most of all where that element is among its competing phases."], "structure": {"cell": {"a": 5.328, "b": 3.831, "c": 6.463, "beta": 89.9}, "sites": [["Co", "1a", 0, 0, 0], ["Pd", "1h", 0.5, 0.5, 0.5], ["Sb", "2m", 0.1966, 0, 0.6516], ["Sb", "2n", 0.2762, 0.5, 0.1264]], "relaxed_in": "r²SCAN", "starting_structure": "a calculated one, made by putting other elements into a structure from the Materials Project or the Crystallography Open Database and relaxing it with the learned potential PET-OMat"}, "values": {"mean_charges_e": {"Co": -0.27, "Pd": -0.55, "Sb": 0.2}, "charges_of_unlike_sites_e": {"Sb1": 0.24, "Sb2": 0.17}, "mean_basin_volumes_Å3": {"Co": 13.6, "Pd": 19.7, "Sb": 24.6}}, "ground_state": {"method": "r²SCAN", "program": "our DFT code", "energy_above_hull_meV_per_atom": 8, "magnetic_order": "none"}, "run_times": {"this_property": ["Our DFT code, r²SCAN single point with Bader charges (6 atoms, 640 k-points): 40 s on 4 vCPUs (AMD EPYC)."]}}